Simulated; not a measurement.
{"series": "Ru(Me-amd)2(CO)2* + O* → Ru(CH3NC(CH3)NCH2)(Me-amd)(CO)2* + OH* (Me-amd is N,N'-dimethylacetamidinate, C4H9N2) on Ru(10-15)", "what_changes": "the layer that covers the face", "about": "These values are gathered from the members' own records, and the series may have further members that aren't given here. A pair of members is compared in the methods that have both. The methods disagree on it if two put it in opposite orders, each by more than any stated margin, and it's otherwise too close to tell if one is within that margin. Signs are counted likewise. A percentage is null where the mean size is within the margin. Agreement between methods doesn't show that they're right.", "quantities": [{"quantity": "the top above the reactants, in eV", "methods_and_checks": ["Plane-wave PAW DFT. rev-vdW-DF2 made the structures and vibrations, from starts that learned potentials proposed, and r²SCAN+rVV10, optB88-vdW and RPBE are single points on those structures. optB88-vdW is close kin to rev-vdW-DF2, so their agreement shows little. RPBE has no dispersion, so it binds large fragments too weakly, to the slab and to each other. A star marks what is adsorbed. Energies are electronic, with no zero-point energy unless they say so. PET-MAD ran with D3 dispersion. A covered cell keeps its whole layer, and no barrier to getting through that is counted. Against 15 barriers of small molecules on Ru, Rh, Ir and NiAl, derived from measurements (three are those of functionals that match molecular beams, one of them RPBE), the mean absolute error was 0.41 eV (46% of the mean size) in rev-vdW-DF2, 0.50 (55%) in r²SCAN+rVV10, 0.35 (39%) in optB88-vdW and 0.16 (18%) in RPBE. On average rev-vdW-DF2 put the 7 from the gas 0.56 eV (77%) too low, the 5 splittings on the surface 0.29 eV (31%) too low and the 3 recombinations 0.28 eV (22%) too high. In rev-vdW-DF2, 29 differences between them of over 0.2 eV (0.87 on average) were 58% off, and 86% had the right sign. So rev-vdW-DF2 missed our pass mark (0.2 eV and 25%, with differences under 50% off and 85% right in sign). RPBE met it. Trends between faces are barely tested. No measured case had a halogen, a precursor or a large ligand, or was on Mo or a silicide. That check is of clean faces. Among spectators only two values were checked, water's binding among O on Ru and CO's barrier to burning among O on Rh (with 0.44 of a layer, against the measured 0.5), and the mean absolute error was 0.18 eV (20% of the mean size) in rev-vdW-DF2, 0.33 (37%) in r²SCAN+rVV10, 0.18 (21%) in optB88-vdW and 0.27 (30%) in RPBE. These are too few for a pass."], "members": [{"member": "none", "rev-vdW-DF2": 1.93, "r²SCAN+rVV10": 1.94, "optB88-vdW": 1.92, "RPBE": 1.99}, {"member": "O*, 10 in the cell, or 5.9 a nm²", "note": "Its own record lists doubts. ", "rev-vdW-DF2": 1.78, "r²SCAN+rVV10": 2.05, "optB88-vdW": 1.75, "RPBE": 1.5}], "agreement": {"margin": 0.05, "all methods but RPBE": {"on_each_member's_sign": {"agree": 2, "disagree": 0}, "on_each_pair's_order": {"agree": 0, "disagree": 1}}, "all methods": {"on_each_member's_sign": {"agree": 2, "disagree": 0}, "on_each_pair's_order": {"agree": 0, "disagree": 1}}, "r²SCAN+rVV10 against rev-vdW-DF2": {"on_each_member's_sign": {"agree": 2, "disagree": 0}, "on_each_pair's_order": {"agree": 0, "disagree": 1}, "mean_difference": 0.14, "mean_absolute_difference_as_percent_of_the_mean_size": 7.5, "mean_absolute_difference_in_changes_between_members_as_percent_of_their_mean_size": 173.3}, "optB88-vdW against rev-vdW-DF2": {"on_each_member's_sign": {"agree": 2, "disagree": 0}, "on_each_pair's_order": {"agree": 1, "disagree": 0}, "mean_difference": -0.02, "mean_absolute_difference_as_percent_of_the_mean_size": 1.1, "mean_absolute_difference_in_changes_between_members_as_percent_of_their_mean_size": 13.3}, "RPBE against rev-vdW-DF2": {"on_each_member's_sign": {"agree": 2, "disagree": 0}, "on_each_pair's_order": {"agree": 1, "disagree": 0}, "mean_difference": -0.11, "mean_absolute_difference_as_percent_of_the_mean_size": 9.2, "mean_absolute_difference_in_changes_between_members_as_percent_of_their_mean_size": 226.7}}}]}